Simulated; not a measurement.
{"formula": "Rb2ZnSeS", "space_group": "P2_1/m", "property": "band gap", "method": {"name": "HSE06, without phonons or spin–orbit coupling, but for the values that name the coupling", "program": "dft", "known_error": "In our tests on 150 semiconductors to which it gave 1 to 4 eV, HSE06 missed the measured gap by 0.3 eV on average, and was up to about 1 eV too narrow in ionic ones."}, "values": {"band_gap_eV": 2.25, "gap_type": "direct", "valence_top_at": "Γ", "conduction_bottom_at": "Γ", "least_direct_gap_eV": 2.25, "band_gap_with_spin_orbit_eV": 2.25}, "structure": {"cell": {"a": 7.759, "b": 4.127, "c": 10.572, "beta": 107.4}, "sites": [["Rb", "2e", 0.1736, 0.25, 0.3989], ["Rb", "2e", 0.2154, 0.25, 0.9477], ["Zn", "2e", 0.4955, 0.25, 0.7347], ["Se", "2e", 0.6855, 0.25, 0.3114], ["S", "2e", 0.7876, 0.25, 0.8209]], "relaxed_in": "r²SCAN+rVV10", "starting_structure": "a calculated one from the Alexandria database"}, "ground_state": {"method": "r²SCAN+rVV10", "program": "dft", "energy_above_hull_meV_per_atom": 109, "band_gap_eV": 1.62, "magnetic_order": "none"}, "notes_on_the_results": {"notes": ["Spin–orbit coupling doesn't change the gap in r²SCAN on this structure, and so is taken not to change HSE06's."]}, "run_times": {"this_property": ["HSE06 single point with band energies (10 atoms, 30 k-points, bands at 3 k-points): 23 s on 16 vCPUs (Intel Xeon).", "r²SCAN single point, 2 runs (10 atoms): 24 s (30 k-points) and 40 s (120 k-points) on 4 vCPUs (Intel Xeon).", "r²SCAN single point with band energies (10 atoms, 30 k-points, bands at 88 k-points): 12 s on 16 vCPUs (Intel Xeon).", "r²SCAN single point with band energies (10 atoms, 30 k-points, bands at 5 k-points): 12 s on 4 vCPUs (Intel Xeon).", "r²SCAN+SOC single point with band energies (10 atoms, 30 k-points, with a search for the band edges over many further k-points): 18 s on 16 vCPUs (Intel Xeon).", "Together these used 19 vCPU-minutes.", "Of these, the runs added for a study of the band edges with spin–orbit coupling (methods run: r²SCAN, r²SCAN+SOC) used 13 vCPU-minutes.", "A calculation may also rest on runs that weren't added for it."]}}